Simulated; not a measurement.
{"property": "formation energy and charge levels of a defect in a 2D semiconductor or insulator", "host": "monolayer ZrS₂ (1T)", "formula": "ZrS2", "defect": "an interstitial of C inside the layer", "symbol": "C_i", "series": ["Interstitials in monolayer ZrS₂, with what is put in changing", "Monolayers with C as an interstitial, with the host changing"], "method": "Plane-wave PAW DFT in our DFT code, on a free-standing monolayer that repeats only in its plane, with no symmetry and no vibrations. r²SCAN+rVV10 made 87 rough relaxations in a cell of 36 sites at one k-point, from different sites, remade bonds, random moves and net spins, and from the lowest neutral shapes among 120 relaxations in a learned potential. The search had no starts from the learned potential PET-MAD. In 3,051 other cases its starts gave a neutral form over 0.1 eV (4% of a typical gap) below the other first starts' in 1.0%, and such a form of another defect in 2.4%. That test covered only neutral states. r²SCAN+rVV10 relaxed the lowest few at each charge in the main cell of 108 sites at Γ, and HSE06, which has no dispersion here, relaxed the lowest few of those, and each charge's shape at the next. r²SCAN+rVV10 also tried HSE06's lowest. rev-vdW-DF2 relaxed only r²SCAN+rVV10's lowest, or failing that HSE06's. Each of these three functionals has its own lattice, which is held. Forces were brought under 0.025 eV/Å. The charges from −2 to +2 were tried. The screened hybrid is a single point on HSE06's structure. It is r²SCAN with a share of exact exchange that follows the sheet's calculated screening, from 9% at short range to 100% at long range. Spin–orbit coupling is only in the values that name it, which are single points with any moment along the normal. Each listed charge's lowest state in the main cell was tested by our DFT code's search for lower electronic states. A charged cell is corrected to a lone defect by our own form of the dielectric-slab correction (after Komsa and others, Phys. Rev. X 4, 031044), with r²SCAN+rVV10's static polarisabilities and the far atoms' potentials.", "lab_check_and_known_error": "This kind missed its lab check for levels, sites and ionisation energies, and passed it for the type of doping. The levels were measured by tunnelling in Mo and W dichalcogenides on substrates, while these sheets are free, and are themselves uncertain by 0.1 to 0.35 eV. With spin–orbit shifts added, HSE06's one-electron levels missed 21 measured depths by 0.30 eV on average (14% of the gap, against a mark of 10%), mostly by being shallower, and ordered 87% of clearly different pairs rightly. Its charge transition levels missed 12 by 0.29 eV (15%), the screened hybrid's by 0.27 (14%), and both ordered only 55% rightly. HSE06 had the measured type of doping in 24 of 26 cases, and the site, shape or spin in 10 of 14, some of them measured on thicker crystals, and two hosts' ionisation energies missed by 3% on average. Before doubtful measurements were set aside those were 25 of 29, 10 of 15 and, for three hosts, 6%. No formation energy was checked against a measurement. In r²SCAN+rVV10, and mostly in Mo and W dichalcogenides, a cell about twice as large moved formation energies and levels by 0.02 eV on average (under 1% of the mean energy or gap), though a shallow carrier's can move by 0.2. In that functional VASP repeated 49 formation energies to 0.02 eV on average (0.7% of their mean size), and 99 levels to under 0.01 eV (0.3% of the gap). In 59 cases from across this kind, a search with three times the starts found an HSE06 state that was over 0.1 eV lower (4% of a typical gap) at 10 of 195 charges, by up to 0.85 eV, though at none in a Mo or W dichalcogenide.", "definitions": "A defect counts as named while its guests stay near their sites and no other atom leaves its own by most of a bond. Other defects of the same atoms, such as swaps, weren't searched in full. Charge transition levels are thermodynamic, between the lowest shapes and spins found at each charge, and include the weakly screened energy of charging a sheet in vacuum. Of the band gaps, only the screened hybrid's and G₀W₀'s have that energy too, so a level just beyond another method's edge (a negative depth) can be inside a free sheet's gap. The screened hybrid's depths can be a few tenths of an eV too large, as its gap is mostly wider than G₀W₀'s and lacks spin–orbit coupling. A substrate or a dielectric would narrow the gap, and make donors and acceptors shallower. A carrier spreads over the cell if its mean weight on the outer half of the atoms is over 60% of that on all. A charge that is only such a carrier isn't counted, and a method that doesn't hold a charge has no value for its levels. A defect that is positive at mid-gap acts as a donor, and one that is negative as an acceptor, while a neutral one may still be a deep trap. There two charges are given where a level lies within 0.1 eV, and a neutral defect's spread carrier counts as given up. The screening length is 2π times the in-plane polarisability. One-electron levels are Kohn–Sham eigenvalues above that method's valence band, aligned by the far atoms with no charge correction. They're among the ten bands on either side of the last filled one, less those that spread over the cell. Without spin or spin–orbit coupling each holds two electrons. HSE06's solid reservoirs have r²SCAN+rVV10's cells, which are scaled to its own minimum unless they hold layers, chains or molecules. In a limit that is rich in one of the host's elements, the monolayer sets the other's, and no further compound is considered. A method in which the monolayer is unstable against its elements has no such limits. Heights count from the bent sheet, and nearest atoms are in Å from the defect's middle, with z along the normal. Moments are Hirshfeld's. A small v is a vacancy.", "notes": ["In r²SCAN+rVV10 neutral C_i is metastable, since the same atoms are lower as another defect, which is described at the end. No barrier between them was calculated, and no other neutral value is of that form.", "C_i(+2) is counted, in r²SCAN+rVV10 and the runs that start from it, with another shape. There: One C lies 1.10 Å from the sheet's middle plane, bridging two atoms, with 2 S at 1.71 Å and 1 Zr at 2.17 Å. Of the host's atoms, these have drawn apart: S–Zr from 2.57 to 3.06 Å, S–Zr from 2.57 to 3.07 Å, S–Zr from 2.57 to 3.27 Å and S–Zr from 2.57 to 3.29 Å. The sheet bends by 0.4 Å across the cell.", "C_i(0) has another spin within 0.05 eV in HSE06, so its spin is undecided.", "The charge +3 wasn't tried, and may be stable too."], "host_values": {"lattice_constants_Å": {"HSE06": [3.678], "r²SCAN+rVV10": [3.678], "rev-vdW-DF2": [3.664]}, "bonds_in_HSE06_Å": {"Zr–S": [2.56]}, "band_gap_eV": {"HSE06": 2.05, "screened hybrid": 2.86, "r²SCAN+rVV10": 1.54, "rev-vdW-DF2": 1.14, "r²SCAN+rVV10 with spin–orbit coupling": 1.49, "G₀W₀ from r²SCAN, on HSE06's structure": 2.77}, "valence_band_from_the_vacuum_eV": {"HSE06": -7.11, "screened hybrid": -7.51, "r²SCAN+rVV10": -6.8, "rev-vdW-DF2": -6.59, "r²SCAN+rVV10 with spin–orbit coupling": -6.76}, "static_screening_length_in_r²SCAN+rVV10_Å": 122.3, "carriers_trapped_by_the_perfect_sheet": {"about": "In the same cells and methods, the sheet with no defect was searched for a pair of holes or of electrons that traps itself, from joined atoms and broken bonds, and in HSE06 for a single carrier, from a few distortions. A positive depth means that they are lower trapped than in the band, and a negative one that the state is metastable. No barrier to trapping was calculated, and none of this was checked against a measurement.", "states": [{"carriers": "two holes", "structure_in_HSE06": "Of the host's atoms, these have drawn together: S–S from 3.68 to 2.08 Å. Of the host's atoms, these have drawn apart: S–Zr from 2.56 to 3.67 Å (×2). The sheet bends by 0.3 Å across the cell.", "transition": "(+2/0)", "above_the_valence_band_eV": {"HSE06": -0.04, "screened hybrid": 0.24, "r²SCAN+rVV10": -0.44}}]}, "formation_energy_eV_per_formula_unit": {"HSE06": -5.29, "r²SCAN+rVV10": -5.19, "rev-vdW-DF2": -4.7}}, "formation_energy_when_neutral_eV": {"caution": "Some of these results are doubtful; see the notes after them.", "from graphite": {"HSE06": 3.76, "r²SCAN+rVV10": 3.78, "rev-vdW-DF2": 3.53}, "notes_on_the_results": {"caution": ["At the charge 0 the same atoms were 0.1 eV lower as another defect, in r²SCAN+rVV10, which isn't counted."]}}, "energy_released_as_the_free_neutral_atom_joins_the_sheet_eV": {"HSE06": 3.93, "r²SCAN+rVV10": 3.93, "rev-vdW-DF2": 4.28}, "states": [{"charge": 2, "method": "HSE06", "net_spin_μB": 0, "structure": "One C lies 1.10 Å from the sheet's middle plane, in line with a site of Zr along the normal, with 3 S at 1.78 and 1.82 (×2) Å and 1 Zr at 2.12 Å. Of the host's atoms, these have drawn apart: S–Zr from 2.56 to 3.43 Å. The sheet bends by 0.5 Å across the cell.", "Bader_charges_e": ["C -0.55"], "one_electron_levels_in_the_gap_eV": {"HSE06": ["0.33: filled, 68% on S, 16% on C, 16% on Zr"], "r²SCAN+rVV10 with spin–orbit coupling": []}, "charge_correction_eV": 1.81, "nearest_atoms": ["C 0.00 0.00 0.65", "S -1.45 -0.84 1.27", "S 0.17 1.81 0.83", "S 1.65 -0.75 0.82", "Zr 0.39 0.23 -1.42", "S -1.83 1.21 -1.97", "S 0.13 -2.19 -1.97", "Zr -3.53 0.13 -0.30", "Zr -1.64 -3.12 -0.30", "Zr -1.74 3.32 -0.43", "Zr 2.01 -3.17 -0.43", "S 2.46 1.41 -2.12"], "next_states_found": [{"higher_by_eV": {"HSE06": 0.03}, "net_spin_μB": 0, "structure": "One C lies 1.09 Å from the sheet's middle plane, bridging two atoms, with 2 S at 1.70 Å and 1 Zr at 2.17 Å. Of the host's atoms, these have drawn apart: S–Zr from 2.56 to 3.08 Å (×2) and S–Zr from 2.56 to 3.28 Å (×2). The sheet bends by 0.4 Å across the cell."}]}, {"charge": 1, "method": "HSE06", "net_spin_μB": 1, "structure": "One C lies 1.11 Å from the sheet's middle plane, bridging two atoms, with 2 S at 1.70 and 1.74 Å and 2 Zr at 2.23 and 2.36 Å. Of the host's atoms, these have drawn apart: S–Zr from 2.56 to 3.64 Å and S–Zr from 2.56 to 3.67 Å. The sheet bends by 0.3 Å across the cell.", "largest_moments_μB": ["C 0.26", "S 0.18", "Zr 0.14", "S 0.11", "Zr 0.09"], "Bader_charges_e": ["C -0.90"], "one_electron_levels_in_the_gap_eV": {"HSE06": ["0.51: up, filled, 57% on S, 22% on Zr, 21% on C", "1.69: down, empty, 44% on S, 37% on Zr, 20% on C"], "r²SCAN+rVV10 with spin–orbit coupling": ["0.46: filled", "1.13: empty"]}, "charge_correction_eV": 0.46, "nearest_atoms": ["C 0.00 0.00 0.96", "S -1.40 -0.04 1.93", "S 1.69 0.04 1.39", "Zr 0.69 1.21 -0.78", "Zr -1.10 -1.83 -0.03", "S 0.70 -1.10 -1.81", "S 0.70 -3.09 1.32", "S 0.73 3.19 0.98", "Zr 2.46 -2.06 -0.21", "Zr -3.10 1.25 0.06", "S -1.37 2.24 -1.63", "S -2.99 -0.83 -1.39"], "next_states_found": [{"higher_by_eV": {"HSE06": 0.23}, "net_spin_μB": 1, "structure": "One C lies 1.20 Å from the sheet's middle plane, bridging two atoms, with 2 S at 1.74 Å and 3 Zr at 2.35 and 2.42 (×2) Å. Of the host's atoms, these have drawn together: Zr–Zr from 3.68 to 3.24 Å. Of the host's atoms, these have drawn apart: S–Zr from 2.56 to 3.21 Å and S–Zr from 2.56 to 3.22 Å. The sheet bends by 0.2 Å across the cell."}, {"higher_by_eV": {"HSE06": 0.31}, "net_spin_μB": 1, "structure": "One C lies 0.26 Å from the sheet's middle plane, bridging two atoms, with 2 S at 1.77 Å and 3 Zr at 2.24 and 2.33 (×2) Å. The sheet bends by 0.1 Å across the cell."}]}, {"charge": 0, "method": "HSE06", "net_spin_μB": 0, "structure": "One C lies 0.32 Å from the sheet's middle plane, bridging two atoms, with 2 S at 1.80 and 1.82 Å and 3 Zr at 2.20 (×2) and 2.25 Å. The sheet bends by 0.2 Å across the cell.", "Bader_charges_e": ["C -1.03"], "one_electron_levels_in_the_gap_eV": {"HSE06": ["0.18: filled, 72% on S, 16% on Zr, 12% on C"], "r²SCAN+rVV10 with spin–orbit coupling": ["0.15 (×2): filled"]}, "nearest_atoms": ["C 0.00 0.00 0.38", "S 0.00 -1.53 1.33", "S 0.00 0.27 -1.42", "Zr 2.11 -0.53 0.08", "Zr -2.11 -0.53 0.08", "Zr 0.00 2.25 0.36", "S 2.14 1.55 1.62", "S -2.15 1.55 1.62", "S -1.91 -2.64 -1.44", "S 1.91 -2.64 -1.44", "Zr 0.00 -3.82 -0.24"], "next_states_found": [{"higher_by_eV": {"HSE06": 0.04}, "net_spin_μB": 2, "structure": "One S lies 0.87 Å outwards and 0.66 Å sideways from a site of S, with 1 C at 1.62 Å and 2 Zr at 2.84 Å. From it, that site's other neighbours are 1 Zr at 3.80 Å. One C lies 0.37 Å inwards and 0.35 Å sideways from a site of S, with 1 S at 1.62 Å and 3 Zr at 2.21 and 2.45 (×2) Å."}, {"higher_by_eV": {"HSE06": 0.25}, "net_spin_μB": 0, "structure": "One S lies 0.12 Å outwards and 1.10 Å sideways from a site of S, with 1 C at 1.84 Å and 2 Zr at 2.52 and 2.73 Å. From it, that site's other neighbours are 1 Zr at 3.88 Å. One C lies 1.04 Å from the sheet's middle plane, bridging two atoms, with 2 S at 1.74 and 1.84 Å and 3 Zr at 2.19, 2.28 and 2.74 Å. Of the host's atoms, these have drawn apart: S–Zr from 2.56 to 3.84 Å. The sheet bends by 0.4 Å across the cell."}]}, {"charge": -1, "method": "HSE06", "net_spin_μB": 1, "structure": "One S lies 0.80 Å outwards and 0.78 Å sideways from a site of S, with 1 C at 1.66 Å and 2 Zr at 2.64 and 2.66 Å. From it, that site's other neighbours are 1 Zr at 3.76 Å. One C lies 0.40 Å inwards and 0.32 Å sideways from a site of S, with 1 S at 1.66 Å and 3 Zr at 2.12 and 2.31 (×2) Å. The sheet bends by 0.2 Å across the cell.", "largest_moments_μB": ["C 0.28", "S 0.23", "Zr 0.12", "Zr 0.09", "Zr 0.08"], "Bader_charges_e": ["S -0.11", "C -1.25"], "one_electron_levels_in_the_gap_eV": {"HSE06": ["0.11 (×2): up, filled, 56% on S, 22% on Zr, 21% on C", "0.24: down, filled, 51% on S, 26% on Zr, 23% on C", "1.35: down, empty, 40% on S, 37% on Zr, 23% on C"], "r²SCAN+rVV10 with spin–orbit coupling": ["0.13 (×2): filled", "0.25: filled", "0.81: empty"]}, "charge_correction_eV": 0.41, "nearest_atoms": ["S -0.48 -0.27 2.36", "C 0.48 0.27 1.13", "Zr 1.93 1.11 -0.17", "Zr -1.52 1.16 0.40", "Zr 0.25 -1.91 0.39", "S 1.98 -1.09 -1.41", "S 0.05 2.26 -1.40", "S -3.63 0.09 1.61", "S -1.73 -3.19 1.61", "S -1.59 -0.92 -1.13", "S 2.08 3.27 1.37", "S 3.88 0.16 1.37", "S 2.15 -3.08 1.60", "S -1.59 3.40 1.60"], "next_states_found": [{"higher_by_eV": {"HSE06": 1.36}, "net_spin_μB": 1, "structure": "One C lies 1.05 Å from the sheet's middle plane, bridging two atoms, with 2 S at 1.77 Å and 3 Zr at 2.13 and 2.38 (×2) Å. Of the host's atoms, these have drawn together: Zr–Zr from 3.68 to 3.06 Å. The sheet bends by 0.2 Å across the cell."}, {"higher_by_eV": {"HSE06": 1.44}, "net_spin_μB": 1, "structure": "One C lies 0.91 Å from the sheet's middle plane, with 1 S at 1.74 Å and 3 Zr at 2.16 (×2) and 2.30 Å. The sheet bends by 0.2 Å across the cell."}]}, {"charge": -2, "method": "HSE06", "net_spin_μB": 0, "structure": "One S lies 0.78 Å outwards and 0.84 Å sideways from a site of S, with 1 C at 1.70 Å and 2 Zr at 2.56 Å. From it, that site's other neighbours are 1 Zr at 3.73 Å. One C lies 0.36 Å inwards and 0.39 Å sideways from a site of S, with 1 S at 1.70 Å and 3 Zr at 2.02 and 2.28 (×2) Å. The sheet bends by 0.3 Å across the cell.", "Bader_charges_e": ["S -0.33", "C -1.31"], "one_electron_levels_in_the_gap_eV": {"HSE06": ["0.16: filled, 49% on S, 28% on Zr, 23% on C", "0.44: filled, 44% on S, 30% on Zr, 26% on C"], "r²SCAN+rVV10 with spin–orbit coupling": ["0.17 (×2): filled", "0.43 (×2): filled"]}, "charge_correction_eV": 1.75, "nearest_atoms": ["S -0.53 -0.31 2.38", "C 0.53 0.31 1.20", "Zr 1.89 1.09 -0.09", "Zr -1.47 1.10 0.47", "Zr 0.22 -1.83 0.47", "S -1.75 -3.23 1.67", "S -3.67 0.10 1.67", "S 1.98 -1.09 -1.36", "S 0.05 2.26 -1.36", "S -1.63 -0.94 -1.09", "S 2.09 3.32 1.41", "S 3.92 0.15 1.41", "S 2.14 -3.08 1.63", "S -1.60 3.40 1.63"], "next_states_found": [{"higher_by_eV": {"HSE06": 2.54}, "net_spin_μB": 0, "structure": "One C lies 1.05 Å from the sheet's middle plane, bridging two atoms, with 2 S at 1.78 Å and 3 Zr at 2.12 and 2.38 (×2) Å. Of the host's atoms, these have drawn together: Zr–Zr from 3.68 to 3.08 Å. The sheet bends by 0.2 Å across the cell."}]}], "lowest_neutral_shapes_of_the_search": [{"method": "r²SCAN+rVV10, roughly, in the small cell", "above_the_lowest_eV": 0.0, "net_spin_μB": 0, "structure": "One C lies 0.30 Å from the sheet's middle plane, bridging two atoms, with 2 S at 1.81 and 1.83 Å and 3 Zr at 2.20 (×2) and 2.26 Å."}, {"method": "r²SCAN+rVV10, roughly, in the small cell", "above_the_lowest_eV": 0.27, "net_spin_μB": 0, "structure": "One C lies 1.29 Å from the sheet's middle plane, bridging two atoms, with 2 S at 1.76 and 1.78 Å and 2 Zr at 2.15 and 2.22 Å. Of the host's atoms, these have drawn apart: S–Zr from 2.57 to 3.55 Å."}, {"method": "r²SCAN+rVV10, roughly, in the small cell", "above_the_lowest_eV": 0.28, "net_spin_μB": 0, "structure": "One C lies 1.03 Å from the sheet's middle plane, bridging two atoms, with 2 S at 1.79 Å and 3 Zr at 2.14, 2.41 and 2.43 Å. Of the host's atoms, these have drawn together: Zr–Zr from 3.68 to 3.23 Å."}, {"method": "r²SCAN+rVV10, roughly, in the small cell", "above_the_lowest_eV": 0.31, "net_spin_μB": 0, "structure": "One C lies 1.00 Å from the sheet's middle plane, bridging two atoms, with 2 S at 1.75 and 1.83 Å and 2 Zr at 2.17 and 2.23 Å. Of the host's atoms, these have drawn apart: S–Zr from 2.57 to 3.44 Å and S–Zr from 2.57 to 3.65 Å. The sheet bends by 0.2 Å across the cell."}], "the_same_neutral_atoms_as_another_defect": {"lower_by_eV": {"HSE06": -0.04, "r²SCAN+rVV10": 0.09}, "method": "HSE06", "net_spin_μB": 0, "structure": "One S lies 0.89 Å outwards and 0.65 Å sideways from a site of S, with 1 C at 1.60 Å and 2 Zr at 2.57 and 3.33 Å. From it, that site's other neighbours are 1 Zr at 3.76 Å. One C lies 0.26 Å inwards and 0.47 Å sideways from a site of S, with 1 S at 1.60 Å and 3 Zr at 2.17, 2.35 and 2.92 Å."}, "run_times": ["r²SCAN+rVV10 single point in our DFT code (36 atoms): 11 s on 4 vCPUs (AMD EPYC).", "r²SCAN+rVV10 rough relaxations of the search, up to eight in turn, in our DFT code, 13 runs (37 atoms): 135 to 828 s each on 4 vCPUs (AMD EPYC, AMD EPYC 9755).", "relaxations with a learned potential, and not DFT (37 atoms): 8 s on one shared H100.", "r²SCAN+rVV10 single point in our DFT code, 7 runs (108 to 109 atoms): 29 to 219 s each on 16 vCPUs (AMD EPYC, AMD EPYC 9755, Intel Xeon 6975P-C, Intel Xeon Platinum 8488C).", "r²SCAN+rVV10 relaxation in our DFT code, 15 runs (109 atoms): 125 to 431 s each on 16 vCPUs (AMD EPYC 9755, Intel Xeon 6975P-C).", "HSE06 single point in our DFT code (108 atoms): 15 s on one H200.", "HSE06 relaxation in our DFT code, 18 runs (109 atoms): 13 to 32 s each on one H100.", "r²SCAN+rVV10 search for a lower electronic state in our DFT code, 7 runs (109 atoms): 310 to 1,201 s each on 16 vCPUs (AMD EPYC 9755, Intel Xeon 6975P-C).", "HSE06 search for a lower electronic state in our DFT code, 8 runs (109 atoms): 28 to 51 s each on one H100.", "screened hybrid single point in our DFT code (108 atoms): 24 s on one H100.", "screened hybrid single point with a search for a lower electronic state in our DFT code, 5 runs (109 atoms): 36 to 91 s each on one H100.", "rev-vdW-DF2 single point in our DFT code (108 atoms): 21 s on 16 vCPUs (AMD EPYC).", "rev-vdW-DF2 relaxation with a search for a lower electronic state in our DFT code, 5 runs (109 atoms): 99 to 303 s each on 16 vCPUs (AMD EPYC 9755, Intel Xeon 6975P-C).", "r²SCAN+rVV10 spin–orbit single point in our DFT code (108 atoms): 16 s on one H200.", "r²SCAN+rVV10 spin–orbit single point with a search for a lower electronic state in our DFT code, 5 runs (109 atoms): 17 to 29 s each on one H100."]}